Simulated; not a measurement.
{"formula": "La3AgZn8", "space_group": "R3m", "property": "Bader charges", "method": {"name": "r²SCAN, with Bader's analysis of the density", "program": "our DFT code", "known_error": "In our tests on over 100 crystals, our DFT code's and VASP's mean charges of an element differed by 0.01 e in the median, and by about 0.3 e at most, in perchlorates, where our DFT code's match a calculation with all the electrons."}, "notes": ["Sites are numbered by element in the order of the structure's list, and are given only where an element's atoms differ by 0.05 e or more.", "A Bader charge is not an oxidation state: in a salt it's usually smaller, and in an alloy it also counts how the atoms share the space.", "Our own script averages the atoms' charges, and gives any maximum of the density on a bond between two like atoms of a non-metal or metalloid to those atoms.", "Electrons between the atoms, as in an electride, count as an atom's unless the density has a maximum there."], "structure": {"cell": {"a": 5.484, "c": 27.422}, "sites": [["La", "3a", 0, 0, 0], ["La", "3a", 0, 0, 0.1272], ["La", "3a", 0, 0, 0.5075], ["Ag", "3a", 0, 0, 0.6292], ["Zn", "3a", 0, 0, 0.314], ["Zn", "3a", 0, 0, 0.8176], ["Zn", "9b", 0.166, 0.834, 0.9006], ["Zn", "9b", 0.1667, 0.8333, 0.3974]], "relaxed_in": "r²SCAN", "starting_structure": "a calculated one from the Alexandria database"}, "values": {"mean_charges_e": {"La": 1.19, "Ag": -0.36, "Zn": -0.4}, "charges_of_unlike_sites_e": {"La1": 1.3, "La2": 1.1, "La3": 1.17, "Zn1": -0.25, "Zn2": -0.59, "Zn3": -0.34, "Zn4": -0.45}, "mean_basin_volumes_Å3": {"La": 22.7, "Ag": 22.8, "Zn": 18.4}}, "ground_state": {"method": "r²SCAN", "program": "our DFT code", "energy_above_hull_meV_per_atom": 108, "magnetic_order": "none"}, "run_times": {"this_property": ["Our DFT code, r²SCAN single point with Bader charges (12 atoms, 400 k-points): 32 s on 4 vCPUs (AMD EPYC)."]}}